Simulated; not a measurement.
{"formula": "BaCuSeF", "space_group": "P4/nmm", "property": "point defect", "of": {"defect": "Cu vacancy"}, "method": {"name": "DD-RSH-CAM supercell at one k-point, with the atoms held where r²SCAN left them after a search in PBEsol, and corrected for its size", "program": "VASP 6.6.1, with our DFT code for the band gap and the permittivities, and pydefect 0.10.1 for the correction", "known_error": "This sort of defect wasn't checked systematically, but donors' levels deeper than 0.1 eV were 0.4 eV from measured ones on average, and anion vacancies' 0.2 eV."}, "notes": ["Charges from +1 to −1 were calculated, in a supercell of 64 atoms whose images lie 11.9 Å apart. There, at one mean-value k-point, away from Γ, VASP relaxed seven defect structures with PBEsol, and then, with r²SCAN, the best at each charge that the defect held. A relaxation stops, often at its first step in the second functional, once it is predicted to gain under 4 meV more in the first or 8 meV in the second, and that gain is counted. One that runs out of steps may have up to 50 meV left. The size correction (after Kumagai and Oba) uses a static permittivity of 12.3 to 13.3 by axis.", "A shallow level's depth isn't the hybrid's own, since the model takes its mass and permittivity from the study in r²SCAN.", "The remaining notes are on the crystal's structure and ground state.", "r²SCAN puts Cu's and Ag's filled d levels too high, so such a compound's gap is typically 0.6 to 1.1 eV too narrow, and can close."], "caution": "Some of these results are doubtful; see the notes after them.", "structure": {"origin_choice": 2, "cell": {"a": 4.221, "c": 9.17}, "sites": [["Ba", "2c", 0.25, 0.25, 0.3288], ["Cu", "2a", 0.75, 0.25, 0], ["Se", "2c", 0.25, 0.25, 0.8483], ["F", "2b", 0.75, 0.25, 0.5]], "relaxed_in": "r²SCAN", "starting_structure": "a calculated one from the Materials Project"}, "values": {"host_band_gap_eV": 3.42, "stable_charges": [0, -1], "transition_levels": [{"charges": "0/-1", "above_valence_band_eV": 0.1, "below_conduction_band_eV": 3.32, "kind": "shallow acceptor"}]}, "ground_state": {"method": "r²SCAN", "program": "our DFT code", "energy_above_hull_meV_per_atom": 0, "magnetic_order": "none"}, "notes_on_the_results": {"notes": ["VASP then ran DD-RSH-CAM on two of the defect's structures and on the perfect cell, with the atoms held. Those are the states that were stable in r²SCAN or might become so, and the hybrid hasn't tested any other charge. The valence-band top is the perfect cell's highest level, moved by r²SCAN's step from its k-point to the true top, and the gap of 3.4 eV is DD-RSH-CAM's by our DFT code. DD-RSH-CAM's share of exact exchange falls from 100% at short range to 18% at long range, which is the inverse of the crystal's electronic permittivity, and is half way between at 0.4 Å. In our tests DD-RSH-CAM gives Cu₂O its measured gap, but makes those of CuCl, CuBr and CuI 0.5 to 0.8 eV too wide.", "As the Fermi level rises through the gap, the defect's charge goes from 0 to −1. (0/−1) is shallow: no deeper state of its hole was found, and a hydrogen-like model with a calculated band mass of 1.2 free-electron masses binds it by roughly 0.099 eV. No positive state was found to be stable in the gap.", "Counting from the valence-band top, the study from r²SCAN's energies, in HSE06's gap of 2.5 eV, has (0/−1) shallow, about 0.099 eV from the valence-band top by a hydrogen-like model.", "At a charge of −1, its 4 nearest Se (at first 2.53 Å away) move about 0.05 Å outwards, and its 4 nearest Cu (at first 2.99 Å away) move by under 0.05 Å on average.", "In DD-RSH-CAM some of the charge is in a band at a charge of 0, so that state is left out.", "These further numbers aren't settled. A state at a charge of 0 isn't counted, since some of the charge is in a band. If it is counted, then by DD-RSH-CAM's own states, at 0 and −1, (0/−1) lies 0.44 eV above the valence-band top. The energy of so spread a hole depends on the cell. At its one k-point, the perfect crystal's highest filled level lies 0.10 eV below the valence-band top, and the hole gains up to 0.30 eV by exchange with itself."]}, "run_times": {"this_property": ["Our DFT code, r²SCAN DFPT permittivity and Born charges with their ground state (8 atoms, 100 k-points, further k-points of its own for the field's response): 78 s on 4 vCPUs (AMD EPYC).", "Our DFT code, RPA@r²SCAN dielectric matrix at one q-point with its ground state (8 atoms, 4 k-points, 682 empty bands, 150 eV screening cutoff): 12 s on 16 vCPUs (AMD EPYC).", "Our DFT code, DD-RSH-CAM single point (8 atoms, 64 k-points): 38 s on 16 vCPUs (AMD EPYC).", "Our DFT code, r²SCAN single point (8 atoms, 64 k-points): 8 s on 4 vCPUs (AMD EPYC).", "Our DFT code, HSE06 single point (8 atoms, 64 k-points): 27 s on 16 vCPUs (AMD EPYC).", "Our DFT code, r²SCAN single point with band energies (8 atoms, 128 k-points, bands at 4 k-points): 11 s on 4 vCPUs (AMD EPYC).", "Our DFT code, r²SCAN DFPT Γ-point phonons, permittivity and Born charges with their ground state (8 atoms, 100 k-points, further k-points of its own for the field's response): 45 s on 16 vCPUs (AMD EPYC).", "pydefect, finite-size charge corrections, 7 runs: 2 to 4 s each on 4 vCPUs, summing to 19 s.", "Its runs, timed or not, include those on the perfect crystal, and the semilocal search for the defect's structures."]}}